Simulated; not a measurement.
{"formula": "Sr2CrPaS6", "space_group": "P2_1/c", "property": "band gap", "method": {"name": "HSE06, without phonons or spin–orbit coupling, but for the values that name the coupling", "program": "dft", "known_error": "In our tests on 44 magnetic insulators of 3d metals, HSE06 missed the measured gap, mostly an edge of absorption, by 0.7 eV on average, and was usually too wide."}, "notes": ["HSE06 can open a false gap in a magnetic chalcogenide, pnictide or intermetallic compound of V, Cr, Fe, Co or Ni that is really a metal, or make a real gap far too wide: in one of our tests three times the measured one.", "That is with the moments along c, and is only an estimate, since a magnet's band edges may be other states in the two methods.", "Coordinates of k are in the reciprocal axes of the conventional cell.", "The remaining notes are on the crystal's structure and ground state.", "Few compounds of Pa have been made, so a missing competing phase is likelier than usual.", "r²SCAN can choose the wrong magnetic order, or give one to a crystal that really has none."], "structure": {"cell": {"a": 6.774, "b": 7.073, "c": 11.797, "beta": 124.25}, "sites": [["Sr", "4e", 0.2254, 0.0706, 0.7468], ["Cr", "2a", 0, 0, 0], ["Pa", "2d", 0.5, 0, 0.5], ["S", "4e", 0.1431, 0.211, 0.4549], ["S", "4e", 0.2466, 0.692, 0.455], ["S", "4e", 0.327, 0.0162, 0.239]], "relaxed_in": "r²SCAN", "starting_structure": "a calculated one from the Alexandria database"}, "values": {"band_gap_eV": 2.47, "gap_type": "indirect", "valence_top_at": "zone-boundary point k = (0, 0.5, 0)", "conduction_bottom_at": "Γ", "least_direct_gap_eV": 2.57, "least_direct_gap_at": "zone-boundary point k = (0.5, 0.5, −0.5)", "band_gap_with_spin_orbit_eV": 2.39}, "ground_state": {"method": "r²SCAN", "program": "dft", "energy_above_hull_meV_per_atom": 0, "band_gap_eV": 1.75, "band_gap_with_spin_orbit_eV": 1.67, "magnetic_order": "antiferromagnetic"}, "notes_on_the_results": {"notes": ["The gap with spin–orbit coupling is HSE06's, less the 0.08 eV that the coupling takes from the gap in r²SCAN on this structure."]}, "run_times": {"this_property": ["HSE06 single point with band energies (20 atoms, 18 k-points, bands at 8 k-points, spin-polarised): 20 min on 16 vCPUs (Intel Xeon)."]}}